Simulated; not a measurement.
{"formula": "YPd2Ga", "space_group": "Pnma", "property": "electric field gradients and quadrupole couplings", "method": {"name": "r²SCAN", "program": "our DFT code", "known_error": "In our tests on 74 crystals, 83 quadrupole couplings of various elements lay typically 10% from the measured ones, and within 25% four times in five, though small ones can be far off."}, "notes": ["The gradients are for atoms at rest. Vzz is the tensor's principal value of largest size. A coupling is the size of eQVzz/h, for the isotope's tabulated quadrupole moment Q (Stone, IAEA, INDC(NDS)-0833, 2021).", "The gradient at Pd is what is left of large parts that cancel. In our repeats of gradients over 0.3 × 10²¹ V/m² that passed our other checks, our DFT code's and VASP's sizes differed by over a quarter at 3 of 36 sites of Pd and 12 of 55 of Pt."], "caution": "Some of these results are doubtful; see the notes after them.", "values": {"sites": {"Y": {"Vzz_1e21_V_per_m2": 4.06, "asymmetry": 0.69}, "Pd": {"Vzz_1e21_V_per_m2": -5.93, "asymmetry": 0.82, "isotope": "105Pd", "quadrupole_coupling_size_MHz": 94.7, "highest_NQR_line_MHz": 25.8}, "Ga": {"Vzz_1e21_V_per_m2": 4.48, "asymmetry": 0.15, "Vzz_axis": "at 82° to its shortest bond (to Pd)", "isotope": "69Ga", "quadrupole_coupling_size_MHz": 18.5, "highest_NQR_line_MHz": 9.3}}}, "structure": {"cell": {"a": 7.377, "b": 7.095, "c": 5.565}, "sites": [["Y", "4c", 0.0303, 0.25, 0.1434], ["Pd", "8d", 0.181, 0.0522, 0.5908], ["Ga", "4c", 0.3827, 0.25, 0.8582]], "relaxed_in": "r²SCAN", "starting_structure": "a calculated one from the Materials Project"}, "ground_state": {"method": "r²SCAN", "program": "our DFT code", "energy_above_hull_meV_per_atom": 0, "magnetic_order": "none"}, "notes_on_the_results": {"notes": ["By Löwdin's projections, Ga's p orbital along the axis of Vzz holds 0.79 electrons, and the two across it 0.87 each on average. These counts move charge from anions to cations, so they compare only between sites with like neighbours, and to about 0.03 electron. In our tests an imbalance of under 0.2 electron followed the gradient poorly.", "At Y and Pd, a coarser mesh of k-points may change the gradient by up to a quarter, or by 0.04 × 10²¹ V/m² where it is small.", "Where the asymmetry is near 1, Vzz's sign and axis say little."]}, "run_times": {"this_property": ["Our DFT code, r²SCAN single point with electric field gradients, 2 runs (16 atoms): 22 s (672 k-points) and 24 s (300 k-points) on 16 vCPUs.", "Our DFT code, r²SCAN single point (16 atoms, 300 k-points): 18 s on 16 vCPUs (AMD EPYC).", "Together these used 17 vCPU-minutes."]}}